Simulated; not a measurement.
{"material": "amorphous Sn₆₆Si₂₇Zn₇ oxide", "nominal_atomic_percent": {"O": 65.87, "Si": 9.22, "Sn": 22.53, "Zn": 2.39}, "how_its_cells_were_made": "The learned potential PET-MAD-S 1.6 cooled 6 melts of about 98 atoms (starting temperature 3700 to 4100 K) at 81 to 90 K/ps, with its pressure corrected to DFT's, to 45% of their starting temperature, and then to 300 K in a few ps. VASP, in r²SCAN+rVV10 without spin, then relaxed each glass's atoms and volume at 0 K. Springs kept the hot anions from pairing. So fast a quench leaves more disorder than a real glass has, and the composition may really crystallise or unmix.", "cell": "Number 2 of 6. One cell's values scatter about the glass's.", "atoms_in_the_cell": {"O": 65, "Si": 9, "Sn": 22, "Zn": 3}, "structure": {"method": "A learned potential's quench, last relaxed in r²SCAN+rVV10 by our DFT code.", "cubic_cell_side_angstrom": 10.827, "positions_angstrom": {"O": [[5.01, 5.11, 7.39], [4.91, 4.0, 4.72], [10.14, 3.54, 9.06], [1.85, 10.42, 6.25], [6.78, 0.09, 3.55], [4.19, 9.54, 4.66], [3.36, 9.86, 0.65], [7.04, 8.3, 3.99], [1.49, 4.88, 3.28], [4.39, 1.05, 3.0], [2.29, 7.88, 6.8], [0.45, 10.78, 0.78], [2.98, 1.26, 8.91], [5.16, 8.95, 1.91], [2.19, 8.15, 3.66], [7.94, 5.68, 3.76], [10.34, 9.32, 6.93], [5.09, 2.5, 10.2], [9.9, 6.05, 2.03], [3.14, 7.0, 9.22], [0.83, 5.4, 7.27], [9.0, 10.69, 1.78], [10.19, 1.42, 4.31], [7.82, 7.93, 1.39], [9.23, 1.25, 7.27], [5.52, 8.14, 10.42], [1.13, 2.1, 6.82], [9.35, 6.44, 9.72], [2.94, 6.44, 1.78], [2.88, 3.91, 9.69], [0.72, 2.2, 2.21], [10.6, 9.51, 4.13], [1.08, 5.58, 0.0], [3.03, 3.78, 6.59], [2.1, 2.54, 4.45], [8.06, 4.16, 6.94], [4.8, 10.25, 9.38], [7.85, 10.02, 8.38], [7.61, 10.62, 5.89], [3.52, 5.98, 5.17], [7.13, 4.37, 9.32], [2.75, 1.73, 0.43], [5.52, 6.33, 3.08], [6.85, 1.67, 7.83], [7.35, 7.44, 8.24], [7.16, 2.49, 4.7], [7.61, 5.22, 1.13], [6.49, 6.48, 5.73], [2.36, 9.51, 8.78], [0.42, 8.17, 1.46], [0.57, 7.56, 8.87], [9.24, 3.68, 2.89], [9.38, 6.57, 6.84], [8.41, 1.72, 10.21], [6.36, 10.51, 0.45], [6.69, 2.85, 1.85], [10.19, 4.42, 5.29], [2.05, 0.06, 2.94], [9.37, 9.07, 10.09], [0.34, 6.83, 4.91], [5.26, 9.51, 6.97], [0.27, 0.39, 9.17], [5.02, 5.44, 0.28], [3.94, 3.61, 2.31], [3.81, 1.34, 6.24]], "Si": [[3.52, 2.47, 9.95], [4.18, 4.77, 6.05], [2.53, 2.36, 6.05], [2.09, 7.89, 8.38], [10.63, 5.79, 6.09], [7.78, 0.47, 7.35], [6.7, 6.69, 4.17], [4.98, 9.63, 0.21], [8.63, 5.06, 2.37]], "Sn": [[8.35, 2.91, 8.56], [0.03, 0.13, 2.81], [0.22, 0.42, 7.16], [7.22, 9.71, 2.05], [9.62, 7.5, 0.58], [6.18, 8.97, 8.71], [1.1, 8.68, 5.39], [5.64, 2.51, 3.45], [3.59, 10.64, 7.49], [9.53, 0.21, 10.58], [3.07, 5.65, 10.67], [9.46, 8.05, 8.25], [0.15, 5.28, 9.14], [6.26, 3.85, 0.23], [1.96, 0.04, 10.32], [6.06, 9.71, 5.05], [1.0, 6.74, 2.7], [0.2, 3.31, 3.8], [3.47, 9.53, 2.85], [2.7, 1.98, 2.47], [3.71, 5.32, 3.32], [6.89, 5.6, 7.54]], "Zn": [[6.11, 6.86, 1.11], [8.23, 4.02, 5.03], [8.34, 1.04, 4.4]]}}, "density": {"method": "The volume that VASP's r²SCAN+rVV10 gave after the learned potential's quench.", "known_error": "It was 4% from the measured density (root mean square) in 45 oxide glasses and dense films.", "g_per_cm3": 5.37}, "thermal_conductivity": {"method": "Calculated by the harmonic theory of Allen and Feldman, in r²SCAN+rVV10 without spin, by our plane-wave PAW DFT code. That relaxed the cell's atoms again at its volume, to 0.003 eV/Å, and found its force constants by perturbation theory, at 500 eV and Γ. They were interpolated to 4×4×4 wavevectors, with the long-ranged forces of the Born charges. A mode's diffusivity sums its couplings to the others by the heat flux, and we gave that sum's delta function a Gaussian's standard deviation of 1.2 meV, which is four spacings of the lower half of the modes. The modes have Bose–Einstein statistics, and the structure is frozen at every temperature. Anharmonicity, the long free paths of sound waves, any electrons' heat and a film's interfaces are left out.", "known_error": "It usually reads low, and it failed its check on films. For about 55 bulk oxide glasses at room temperature, it gave a median 0.8 of the measured value, and 0.65 to 1.1 for eight in ten. About a quarter of those were measured as diffusivities, which we multiplied by our own heat capacities. For 19 oxide and nitride films the median was 0.8 too, but that range was 0.5 to 1.6, and it predicted the changes between one laboratory's films no better than assuming none. In–Zn and In–Ga–Zn oxides read 0.45 to 0.75, and no oxide of Hf or Zr could be checked. Other temperatures are nearly unchecked, and the cold values can be much lower still, as Si₃N₄'s was at 100 K.", "at_300_k_w_per_m_k": 0.647, "along_x_y_and_z_at_300_k_w_per_m_k": [0.641, 0.616, 0.684], "by_temperature_w_per_m_k": {"100 K": 0.376, "150 K": 0.488, "200 K": 0.561, "250 K": 0.611, "300 K": 0.647, "400 K": 0.692, "500 K": 0.718, "600 K": 0.734}}, "dielectric_response": {"method": "Perturbation theory in r²SCAN+rVV10 by our DFT code, on a shifted 2×2×2 mesh, with the ions' part from the harmonic modes at Γ. One soft mode can dominate that part in a cell.", "known_error": "These weren't themselves checked against measurements. In 356 oxide cells both constants were a median 2% above those of a method in VASP, whose static constant erred by about 25% against measured oxides. That one was 1.6 to 1.8 times too high for five of nine films with much La or Zr, and only 0.4 to 0.6 of the four highest measured constants, those of Nb₂O₅, SrTa₂O₆, LaLuO₃ and a bismuth borate.", "electronic_dielectric_constant": 3.65, "static_dielectric_constant": 10.8, "mean_born_charges_e": {"O": -1.92, "Si": 3.33, "Sn": 3.99, "Zn": 2.25}}, "run_times": ["r²SCAN+rVV10 relaxation, perturbation theory with a field and Allen–Feldman sums in our DFT code (99 atoms): 465 s on 16 vCPUs (AMD EPYC)."]}